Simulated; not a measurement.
{"formula": "Sr2TiO4", "space_group": "I4/mmm", "property": "the optical frequencies, with the atoms that move in each", "method": {"name": "lattice dynamics at Γ, starting from the crystal as relaxed in r²SCANh", "program": "our DFT code", "run_in": "r²SCANh", "as_run": ["Our DFT code calculated the vibrations at Γ by perturbation theory in r²SCANh, for the relaxed crystal."], "in_general": "The harmonic frequencies at the zone centre of the primitive cell are calculated in the ground state's own method and magnetic order, for a metal or an insulator. They leave out the longitudinal shift, anharmonicity and the rest of the zone, so they can't show that a crystal is stable. Against 15 or more crystals' measurements, r²SCAN's and HSE06's highest frequency was typically 2 or 3% off, more if soft. Our DFT code gives the force constants, or VASP the forces on displaced atoms, from which our own scripts take them. The scripts impose the crystal's symmetry and the acoustic sum rule, and find the modes."}, "notes": ["Our DFT code calculated the vibrations at Γ by perturbation theory in r²SCANh, for the relaxed crystal."], "values": {"lowest_optical_vibration_at_Γ_in_cm⁻¹": 120, "highest_vibration_at_Γ_without_the_longitudinal_shift_in_cm⁻¹": 575}, "structure": {"cell": {"a": 3.879, "c": 12.56}, "sites": [["Sr", "4e", 0, 0, 0.3547], ["Ti", "2a", 0, 0, 0], ["O", "4c", 0, 0.5, 0], ["O", "4e", 0, 0, 0.1576]], "relaxed_in": "r²SCANh", "starting_structure": "a measured one from the Crystallography Open Database"}, "notes_on_the_results": {"notes": ["Optical vibrations at Γ in cm⁻¹, each with the element that has the largest share of its kinetic energy: 120 (×2, 99% Sr), 140 (×2, 78% O), 192 (×2, 82% Ti), 206 (99% Sr), 218 (39% O), 249 (×2, 99% O), 284 (×2, 99% O), 318 (100% O), 352 (52% Ti), 499 (90% O), 552 (×2, 100% O), 575 (99% O). In a polar crystal these are the transverse frequencies.", "Each element's frequency in cm⁻¹, if one of its atoms moved in every primitive cell, all in step, with the other atoms held, as a root mean square over sites and directions: Sr 139, Ti 230 and O 372. That leaves out the forces between an atom and its own copies, the nearest 3.9 Å away, so an atom that moved alone could be far faster. The root mean square of all the frequencies at Γ, with the three acoustic ones as zero, is 303 cm⁻¹."]}, "run_times": {"this_calculation": ["Our DFT code, r²SCANh DFPT Γ-point phonons with their ground state (7 atoms, 147 k-points): 15 min on 16 vCPUs (Intel Xeon)."]}}